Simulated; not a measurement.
{"formula": "ZrSiO4", "space_group": "I4_1/a", "property": "point defect", "of": {"defect": "interstitial H"}, "method": {"name": "DD-RSH-CAM supercell at one k-point, with the atoms held where r²SCAN left them after a search in PBEsol, and corrected for its size", "program": "VASP 6.6.1, with our DFT code for the band gap and the permittivities, and pydefect 0.10.1 for the correction", "known_error": "Hydrogen's levels were 0.13 eV from measured ones on average in eight semiconductors, though in wide gaps it came out deep where a shallow state is also seen."}, "notes": ["Charges from +1 to −1 were calculated, in a supercell of 96 atoms whose images lie 9.5 Å apart. There, at one mean-value k-point, away from Γ, VASP relaxed ten defect structures with PBEsol, and then, with r²SCAN, the best at each charge that the defect held. A relaxation stops, often at its first step in the second functional, once it is predicted to gain under 4 meV more in the first or 8 meV in the second, and that gain is counted. One that runs out of steps may have up to 50 meV left. The size correction (after Kumagai and Oba) uses a static permittivity of 13.6 to 15.6 by axis.", "VASP then ran DD-RSH-CAM on four of the defect's structures and on the perfect cell, with the atoms held. Those are the states that were stable in r²SCAN or might become so, and the hybrid hasn't tested any other charge. The valence-band top is the perfect cell's highest level, moved by r²SCAN's step from its k-point to the true top, and the gap of 7.3 eV is DD-RSH-CAM's by our DFT code. DD-RSH-CAM's share of exact exchange falls from 100% at short range to 24% at long range, which is the inverse of the crystal's electronic permittivity, and is half way between at 0.3 Å. Where a band edge is made of d levels whose shell isn't full, DD-RSH-CAM's gap can be far too wide: by 1 to 3 eV in the monoxides from MnO to NiO (Liu et al., 2020, J. Phys.: Condens. Matter 32, 015502). In our tests it is 0.7 eV too wide in TiO₂, whose shell is empty, and in LiCoO₂, whose cobalt has no moment, it is 6.5 eV where HSE06 gives 4.2.", "Only its likeliest places were calculated, so a lower one may have been missed. Only the nearest neighbours are listed, so longer bonds may be left out.", "The remaining notes are on the crystal's structure and ground state.", "The measured crystal that matches it was made under high pressure, and may be only metastable at normal pressure.", "A real form can lie above another if it is made at high pressure or temperature. DFT can also misrank two forms, as r²SCAN puts rutile above anatase, and hcp Co above bcc.", "The gap in r²SCAN is typically 20 to 30% too narrow, by our tests."], "values": {"host_band_gap_eV": 7.31, "stable_charges": [1, -1], "transition_levels": [{"charges": "+1/-1", "above_valence_band_eV": 5.61, "below_conduction_band_eV": 1.7}]}, "structure": {"origin_choice": 2, "cell": {"a": 4.739, "c": 10.534}, "sites": [["Zr", "4a", 0, 0.25, 0.125], ["Si", "4b", 0, 0.25, 0.625], ["O", "16f", 0.1569, 0.0087, 0.2977]], "relaxed_in": "r²SCAN", "starting_structure": "a measured one from the Crystallography Open Database"}, "ground_state": {"method": "r²SCAN", "program": "our DFT code", "energy_above_hull_meV_per_atom": 69, "magnetic_order": "none"}, "notes_on_the_results": {"notes": ["As the Fermi level rises through the gap, the defect's charge goes from +1 to −1. (+1/−1) lies 5.61 eV above the valence-band top and 1.70 eV below the conduction-band bottom. It takes more than one electron at once (negative U), and there the charge 0 lies 0.36 eV higher.", "Counting from the valence-band top, the study from r²SCAN's energies, in HSE06's gap of 6.0 eV, has (+1/−1) at 4.62 eV. That puts (+1/−1) 1.36 eV below HSE06's conduction-band bottom.", "At a charge of +1, it has 1 O at 1.04 Å. At a charge of −1, it has 1 Si at 1.46 Å.", "The remaining notes are on the crystal's structure and ground state.", "The crystal lies 69 meV per atom above another structure of this formula, a measured one (COD 9005518) in space group I4_1/amd."]}, "run_times": {"this_property": ["Our DFT code, r²SCAN DFPT permittivity and Born charges with their ground state (12 atoms, 75 k-points, further k-points of its own for the field's response): 6 s on 16 vCPUs (AMD EPYC).", "Our DFT code, RPA@r²SCAN dielectric matrix at one q-point with its ground state (12 atoms, 9 k-points, 1,062 empty bands, 150 eV screening cutoff): 14 s on 16 vCPUs (AMD EPYC).", "Our DFT code, DD-RSH-CAM single point (12 atoms, 4×4×4 k-mesh): 16 s on 16 vCPUs (AMD EPYC).", "Our DFT code, DD-RSH-CAM's screened stand-in single point with band energies (12 atoms, 4×4×4 k-mesh, bands at 2 k-points): 31 s on 16 vCPUs (AMD EPYC).", "Our DFT code, r²SCAN single point (12 atoms, 75 k-points): 5 s on 4 vCPUs (AMD EPYC).", "Our DFT code, HSE06 single point with band energies (12 atoms, 4×4×4 k-mesh, bands at 2 k-points): 21 s on 16 vCPUs (AMD EPYC).", "Our DFT code, r²SCAN single point with band energies (12 atoms, 147 k-points, bands at 4 k-points): 6 s on 4 vCPUs (AMD EPYC).", "Our DFT code, r²SCAN DFPT Γ-point phonons, permittivity and Born charges with their ground state (12 atoms, 75 k-points, further k-points of its own for the field's response): 12 s on 16 vCPUs (AMD EPYC).", "pydefect, finite-size charge corrections, 20 runs: 2 to 4 s each on 4 vCPUs (AMD EPYC), summing to 57 s.", "Its runs, timed or not, include those on the perfect crystal, and the semilocal search for the defect's structures."]}}